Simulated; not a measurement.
{"formula": "MgScGaO4", "space_group": "Imma", "property": "self-trapping of a carrier as a small polaron", "of": {"carrier": "electron"}, "method": {"name": "r²SCAN supercell at one k-point, searched from several distortions in PBEsol, with the carrier's self-interaction avoided by taking its energy from an orbital of the distorted, neutral cell and its forces from a run with a twentieth of it, and corrected for the cell's size", "program": "VASP 6.6.1, with our DFT code for the permittivities, and pydefect 0.10.1 for the correction", "known_error": "In 34 cases in oxides and halides, of which only three were free holes, it agreed with measurement on whether a carrier traps itself."}, "notes": ["A starting distortion around a single atom was calculated for Sc and Ga, and for no other element.", "Only a few of the crystal's bonds and sites were distorted, so a trap elsewhere isn't ruled out.", "The remaining notes are on the crystal's structure and ground state.", "The gap in r²SCAN is typically 20 to 30% too narrow, by our tests."], "values": {"trapping_energy_eV": 0.0}, "structure": {"cell": {"a": 5.943, "b": 6.068, "c": 8.454}, "sites": [["Mg", "4c", 0.25, 0.25, 0.25], ["Sc", "4a", 0, 0, 0], ["Ga", "4e", 0, 0.25, 0.6293], ["O", "8h", 0, 0.007, 0.2468], ["O", "8i", 0.2435, 0.25, 0.0031]], "relaxed_in": "r²SCAN", "starting_structure": "a calculated one from the Alexandria database"}, "ground_state": {"method": "r²SCAN", "program": "our DFT code", "energy_above_hull_meV_per_atom": 36, "magnetic_order": "none"}, "notes_on_the_results": {"notes": ["The supercell has 84 atoms, and its images lie 10.3 Å apart. In that cell, at one mean-value k-point, away from Γ, VASP relaxed three starting distortions with PBEsol, in which none bound the electron, and then the likeliest that hadn't stayed localised with r²SCAN. In r²SCAN, at that k-point, the undistorted cell's lowest empty orbital is 52% on Sc, 25% on Ga and 21% on O, counting only what lies within spheres about the atoms, which would miss much of it if it is s-like.", "No self-trapped electron was found. Held on and around one Sc (one with 6 O neighbours), it costs 0.42 eV more than a free electron at the conduction-band bottom, and is on the verge of spreading out. So the trapping energy is given as 0. A large polaron, wider than the cell, isn't ruled out."]}, "run_times": {"this_property": ["Our DFT code, r²SCAN single point (14 atoms, 4×4×4 k-mesh): 8 s on 4 vCPUs (Intel Xeon).", "Our DFT code, r²SCAN DFPT Γ-point phonons, permittivity and Born charges with their ground state (14 atoms, 4×4×4 k-mesh, further k-points of its own for the field's response): 21 s on 16 vCPUs (AMD EPYC).", "pydefect, finite-size charge corrections, 2 runs: 2 to 3 s each on 4 vCPUs (AMD EPYC)."]}}